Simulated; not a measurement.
{"formula": "Ca2GaAl2", "space_group": "C2/m", "property": "plasma frequency and Fermi velocity", "method": {"name": "r²SCAN", "program": "The DFT code and BoltzTraP2 26.3.1", "known_error": "In our tests on 28 metals, its plasma frequencies missed the measured ones by 13% in the median and were mostly too high, most of all in the magnets Fe and FeSn, at 1.7 and 2.6 times the measured."}, "notes": ["BoltzTraP2 interpolated the bands from 1876 irreducible k-points. The sums over the Fermi surface are at 300 K, without spin–orbit coupling. The plasma frequency is Drude's, unscreened. All electrons are taken to have one mean free path λ, which isn't calculated. Correlations that make electrons heavier are left out."], "values": {"plasma_frequency_eV": 3.01, "rms_fermi_velocity_1e5_m_per_s": 4.87, "resistivity_times_mean_free_path_1e-16_ohm_m2": 27.8, "lowest_plasma_frequency_eV": 2.0, "highest_plasma_frequency_eV": 3.99, "resistivity_times_mean_free_path_along_best_axis_1e-16_ohm_m2": 15.6, "resistivity_times_mean_free_path_along_worst_axis_1e-16_ohm_m2": 62.7}, "structure": {"cell": {"a": 10.948, "b": 4.458, "c": 11.125, "beta": 117.29}, "sites": [["Ca", "4i", 0.0071, 0, 0.3302], ["Ca", "4i", 0.1912, 0, 0.1104], ["Ga", "4i", 0.282, 0, 0.6583], ["Al", "4i", 0.3529, 0, 0.4483], ["Al", "4i", 0.4853, 0, 0.1134]], "relaxed_in": "r²SCAN", "starting_structure": "a calculated one from the Alexandria database"}, "ground_state": {"method": "r²SCAN", "program": "dft", "energy_above_hull_meV_per_atom": 47, "magnetic_order": "none"}, "notes_on_the_results": {"notes": ["The plasma frequency is 3.99 eV along b, 2.71 at 19° from the normal to the ab plane and 2.00 at 19° from a, with a root mean square of 3.01. On their own k-mesh, these sums have 0.35 states per eV and atom at the Fermi level.", "The resistivity times λ is 15.6 × 10⁻¹⁶ Ω m² along b, 36.0 at 18° from the normal to the ab plane and 62.7 at 18° from a, with a harmonic mean of 27.8."]}, "run_times": {"this_property": ["r²SCAN single point with band energies, 7 runs (10 atoms, 240 k-points): from 11 s (bands at 112 k-points) to 34 s (bands at 1,876 k-points) on 16 vCPUs (AMD EPYC), summing to 2.1 min.", "BoltzTraP2, band interpolation and Boltzmann transport, 4 runs (10 atoms, 6 bands): from 3 s (112 irreducible k-points) to 16 s (1,876 irreducible k-points) on 4 vCPUs (AMD EPYC), summing to 28 s.", "Together these used 35 vCPU-minutes."]}}